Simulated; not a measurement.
{"formula": "Zr5Sn2Si2", "space_group": "Cmce", "property": "relaxed structure and formation energy", "method": {"name": "r²SCAN", "program": "dft", "known_error": "On alloys and other crystals with few anions or none in our tests, it missed measured formation enthalpies by 0.05 eV per atom and volumes by 1.5% on average. Its competing phases and elements may have used any of our builds. Put on one zero, their energies agreed within 0.13 meV per atom in nine of ten, but about one magnetic run in fifty ended in another state."}, "notes": ["A learned potential took the relaxation's first steps, and DFT finished it. No distortion of lower symmetry was looked for, except any that an order of spins or orbitals brings, so the crystal may be unstable against one.", "The values with spin–orbit coupling rest on a further run, with no atom moved. All the others leave it out.", "The hull is built from a list of measured and predicted phases of these elements, in the same method. Most of those were relaxed by a learned potential and then loosely by DFT, which in a few left the potential's cell as it was.", "In our tests the cohesive energies of 22 transition metals missed by 0.4 eV per atom on average, and a compound carries its elements' errors in proportion.", "The states at the Fermi level are averaged over about 0.1 eV.", "A label such as Zr1 counts that element's sites, in the structure's order.", "Our list of phases has no other structure of this formula, so none was compared.", "r²SCAN puts grey tin, the reference for Sn, about 0.1 eV per atom too far below white tin, the metal (against the real difference in Mehl et al., arXiv:2010.07168). So a metal's formation energy can be about 0.1 eV too high for each Sn atom, as our fit to measured intermetallics also finds, with a wide scatter. That changes its energy above the hull only where elemental Sn is a competing phase."], "values": {"formation_energy_eV_per_atom": -0.769, "energy_above_hull_meV_per_atom": 64, "cohesive_energy_eV_per_atom": 5.69, "band_gap_eV": 0.0, "states_at_fermi_level_per_eV_per_atom": 0.59, "unenhanced_sommerfeld_coefficient_mJ_per_K2_per_mol_of_atoms": 1.39, "density_g_per_cm3": 6.6, "volume_Å3_per_atom": 20.96, "magnetic_order": "none", "formation_energy_with_spin_orbit_eV_per_atom": -0.771, "band_gap_with_spin_orbit_eV": 0.0, "states_at_fermi_level_with_spin_orbit_per_eV_per_atom": 0.6, "dimensions_of_bonding": 3, "is_polar": false, "nearest_neighbours_Å": {"Si–Si": 2.52, "Zr–Si": 2.75, "Zr–Sn": 2.93}, "neighbours": {"Zr1": "4 Si (2 at 2.86 and 2 at 2.89 Å), 2 Sn at 3.07 Å and 8 Zr (4 at 3.20 and 4 at 3.23 Å)", "Zr2": "3 Si (1 at 2.75, 1 at 2.78 and 1 at 2.80 Å), 3 Sn (1 at 2.93, 1 at 2.97 and 1 at 3.00 Å) and 9 Zr at 3.20 to 3.82 Å", "Sn": "7 Zr at 2.93 to 3.07 Å", "Si": "1 Si at 2.52 Å and 8 Zr at 2.75 to 2.89 Å"}, "shortest_distances_of_other_pairs_Å": {"Sn–Sn": 3.75}, "lowest_mixture_of_other_formulas": [{"formula": "Zr5Sn3Si", "space_group": "P6_3/mcm", "share_of_atoms": 0.667, "formation_energy_eV_per_atom": -0.774, "structure_is_from": "the Materials Project"}, {"formula": "Zr3Si2", "space_group": "P4/mbm", "share_of_atoms": 0.185, "formation_energy_eV_per_atom": -0.928, "structure_is_from": "the Materials Project"}, {"formula": "ZrSi", "space_group": "Cmcm", "share_of_atoms": 0.148, "formation_energy_eV_per_atom": -0.98, "structure_is_from": "the Materials Project"}], "energy_above_that_mixture_meV_per_atom": 64}, "structure": {"cell": {"a": 14.348, "b": 7.302, "c": 7.202}, "sites": [["Zr", "4a", 0, 0, 0], ["Zr", "16g", 0.1228, 0.1708, 0.3277], ["Sn", "8d", 0.2137, 0, 0], ["Si", "8f", 0, 0.1227, 0.6227]], "relaxed_in": "r²SCAN", "before_relaxation": {"source": "a calculated one from the Alexandria database", "space_group": "Cmce", "cell": {"a": 14.416, "b": 7.304, "c": 7.206}, "sites": [["Zr", "4a", 0, 0, 0], ["Zr", "16g", 0.1225, 0.1716, 0.3272], ["Sn", "8d", 0.2148, 0, 0], ["Si", "8f", 0, 0.1228, 0.6228]]}}, "notes_on_the_results": {"notes": ["The formation energy is relative to ω-Zr (lower in r²SCAN than its usual form), grey Sn and diamond Si.", "No lower state came from starting with parallel or opposed spins."]}, "run_times": {"relaxation_and_ground_state": ["The learned potential PET-MAD, first guess at the structure, which DFT may not use (18 atoms): 12 s on 4 vCPUs (AMD EPYC).", "r²SCAN single point, 3 runs (18 atoms): from 17 s (90 k-points, light settings) to 28 s (36 k-points, spin-polarised) on 4 vCPUs, summing to 63 s.", "r²SCAN single point, 10 runs: from 10 s to 22 s (both of those: 18 atoms, 90 k-points, spin-polarised, light settings) on 16 vCPUs (AMD EPYC), summing to 2.3 min.", "r²SCAN relaxation (18 atoms, 96 k-points, 5 steps): 12 s on 16 vCPUs (AMD EPYC).", "r²SCAN single point with band energies (18 atoms, 128 k-points, bands at 127 k-points): 14 s on 16 vCPUs (AMD EPYC).", "r²SCAN single point with density of states (18 atoms, 48 k-points, 384-point k-mesh for the density of states): 13 s on 16 vCPUs (AMD EPYC).", "r²SCAN+SOC single point with density of states (18 atoms, 48 k-points, 384-point k-mesh for the density of states): 33 s on 16 vCPUs (AMD EPYC).", "Together these used 61 vCPU-minutes."]}}